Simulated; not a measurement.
{"formula": "SrIr2As2", "space_group": "I4/mmm", "property": "Bader charges", "method": {"name": "r²SCAN, with Bader's analysis of the density", "program": "our DFT code", "known_error": "In our tests on over 100 crystals, our DFT code's and VASP's mean charges of an element differed by 0.01 e in the median, and by about 0.3 e at most, in perchlorates, where our DFT code's match a calculation with all the electrons."}, "notes": ["A Bader charge is not an oxidation state: in a salt it's usually smaller, and in an alloy it also counts how the atoms share the space.", "Our own script averages the atoms' charges, and gives any maximum of the density on a bond between two like atoms of a non-metal or metalloid to those atoms.", "Electrons between the atoms, as in an electride, count as an atom's unless the density has a maximum there.", "The values leave out spin–orbit coupling."], "structure": {"cell": {"a": 4.055, "c": 12.28}, "sites": [["Sr", "2a", 0, 0, 0], ["Ir", "4d", 0, 0.5, 0.25], ["As", "4e", 0, 0, 0.3634]], "relaxed_in": "r²SCAN", "starting_structure": "a calculated one from the Materials Cloud three-dimensional crystals database, as copied in the data set Massive Atomic Diversity"}, "values": {"mean_charges_e": {"Sr": 1.43, "Ir": -0.49, "As": -0.22}, "mean_basin_volumes_Å3": {"Sr": 19.2, "Ir": 20.2, "As": 20.7}}, "ground_state": {"method": "r²SCAN", "program": "our DFT code", "energy_above_hull_meV_per_atom": 29, "magnetic_order": "none"}, "notes_on_the_results": {"notes": ["The remaining notes are on the crystal's structure and ground state.", "The crystal lies 29 meV per atom above another structure of this formula, one built by analogy with a form of SrIr₂P₂, in space group P3_221."]}, "run_times": {"this_property": ["Our DFT code, r²SCAN single point with Bader charges (5 atoms, 864 k-points): 13 s on 4 vCPUs (Intel Xeon)."]}}